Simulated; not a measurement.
{"site": "a vacancy of O", "place": "1.5 Å into the amorphous SiO₂ from interface 1, β-Ga₂O₃(-201) under amorphous SiO₂", "stack": "amorphous SiO₂ on β-Ga₂O₃(-201)", "model": "The clean cell has 249 atoms and is 10.6 × 10.6 Å in the plane. It repeats 14 Å of β-Ga₂O₃ and 13 Å of amorphous SiO₂, with no vacuum. The periodic stack has 14 Å of β-Ga₂O₃(-201), at its own lattice, and 13 Å of amorphous SiO₂, with two abrupt interfaces and no hydrogen. The glass was melted and quenched between the crystal's faces, with springs to keep the crystal whole, on the learned potential NEP89, and then annealed on the learned potential PET-MAD, while a restraint kept the layers from polarising along the normal. This one was chosen from 8 that r²SCAN relaxed, by their energies, gaps, built-in fields and odd coordinations. r²SCAN aged it by keeping whichever of 210 local disturbances lowered it, and relaxed its atoms and its period. In r²SCAN its highest filled orbital is a tail state, mostly on one O atom. It is one model of many possible local structures. In HSE06 the clean stack has filled states on O up to 0.4 eV over the crystal's valence edge, which can take a hole from a defect.", "method": "Plane-wave PAW DFT in our DFT code, with waves that fade out about a cutoff of 510 eV and end at 561, the one k-point (¼, ¼, ¼) and 0.01 eV of Gaussian smearing. A model of springs sketched routes for this step, with its possible partners and the sides from which they meet. PET-MAD and another learned potential followed those, and proposed 6 routes. The meta-GGA r²SCAN took a single point at each one's top, and relaxed the ends of each, with all atoms free in a fixed lattice. It ran a climbing-image nudged elastic band of five inner images on 2 of them, and the one with about the lowest top is given, with a preference for the named bonds and for low ends. The screened hybrid HSE06 then relaxed that route's ends and band again. The values in the double range-separated hybrid HISS and the long-range corrected hybrid LC-ωPBE are single points on HSE06's structures. The values in r²SCAN+rVV10 and the GGA RPBE are single points on r²SCAN's structures. The periodic images of each stage's fitted dipole are removed by this study's own model of layered dielectrics. Every functional's start, top and end were solved with a search for lower electronic states. This is one step at one site of one model, and another mechanism can be lower. The energies have no vibrations, tunnelling or temperature.", "known_errors": "Against 10 measured activation energies of H₂'s reaction with dangling bonds and of the H's loss, with zero-point terms, HSE06 was 0.35 eV off on average (16% of their size). That missed our marks, but beat predicting no change between like cases. The others' mean misses were: HISS 0.36 eV (17%), r²SCAN 0.39 eV (18%). At the Si and Ge of a channel, its barriers counted from H₂ in the gas were on average 0.33 eV too low (21%), and its energies to free an H atom 0.48 eV too high (18%). Some of the measured barriers count from H₂ dissolved in the oxide, which could move that first error by 0.1 eV (6%) either way. Those are all in Si, SiGe, SiC or SiO₂, and no other material's, passivant's or step's energy was checked. In 162 cases drawn at random, a wider search from another seed found a top over 0.1 eV lower in r²SCAN for 11, by up to 1.05 eV (65% of its barrier). In 124 cases, VASP's r²SCAN barrier on the same structures differed by 0.01 eV on average (0.9%). A site alone was relaxed once from the clean stack's structure, with no search for lower forms. ", "notes": ["The path was begun for the named step, so a more direct one between these ends can be much lower.", "In HSE06 and r²SCAN the step between the relaxed ends differs from its name, as Si165–Si174 is parted at both ends.", "In HSE06 and r²SCAN an atom over 5 Å away moves by over 0.4 Å between the ends, so the energies may include a change in the stack itself.", "In r²SCAN the start lies under 0.03 eV below the top, and so is hardly a minimum.", "The two paths differ in whether Ga46–O124 changes, so some of the functionals' spread may come from that."], "conventions": "The reaction energy is the end's less the start's. Each is this route's own local minimum, with the reactants or the products side by side, and their lowest form can lie well under it. Atoms keep their numbers in the clean stack, but for added ones and the site's own H, which follow those, and z runs across the layers. Each near atom is given in one periodic image, so a bond may cross the cell's edge. An IAO charge is an atom's charge in our DFT code's intrinsic atomic orbitals.", "bonds_in_HSE06": {"formed": ["Ga46–O124", "Si165–H250"]}, "barrier_eV": {"HSE06": 0.05, "HISS": 0.07}, "reverse_barrier_eV": {"HSE06": 2.31, "HISS": 2.5}, "reaction_energy_eV": {"HSE06": -2.26, "HISS": -2.43}, "agreement_of_the_functionals": {"spread_of_the_barrier": "0.05 eV, where HSE06's barrier is 0.05 eV", "all_give_the_reaction_energy_one_sign": true}, "paths": {"HSE06": {"distance_along_it_angstrom": [0.0, 1.23, 2.12, 2.94, 3.9, 4.76, 5.75], "uncorrected_energy_eV": [0.0, 0.05, -0.21, -1.3, -1.99, -2.21, -2.26], "lengths_angstrom": {"Ga46–O124": [2.38, 2.38, 2.26, 2.05, 2.04, 2.06, 2.07], "Si165–Si174": [2.68, 2.68, 2.78, 3.26, 3.56, 3.71, 3.77], "Si165–H250": [3.77, 2.62, 1.76, 1.49, 1.48, 1.48, 1.47]}}}, "rates": {"about": "Estimates as (kT/h) exp(−barrier/kT), with any zero-point term above, and with no entropy or tunnelling. They are for atoms that already lie as at that end, so the supply of a reactant isn't in them. A barrier under 0.15 eV has none, nor has a path with no top between its ends, or an end that is held or that lies over a dip. The isotope ratio is from the harmonic partition functions of the modes above. An error of 0.1 eV is a factor of 18 at 125 °C, and of 6 at 400 °C.", "reverse at 125 °C": {"log10_per_second": {"HSE06": -14.1, "HISS": -16.5}, "spread_in_decades": 8.3, "rate_over_that_with_D_for_every_moving_H": 3.9}, "reverse at 400 °C": {"log10_per_second": {"HSE06": -2.8, "HISS": -4.2}, "spread_in_decades": 4.8, "rate_over_that_with_D_for_every_moving_H": 2.2}}, "electrons_in_HSE06": {"gap of β-Ga₂O₃, eV": 4.19, "start": {"iao_charges": {"H250": 0.01, "Si174": 1.35, "Si165": 1.44}, "hirshfeld_spins": {"H250": 0.8}, "localised orbitals over the valence edge of β-Ga₂O₃": [{"eV": 0.08, "spin": "up", "filling": 1.0, "largest_shares": {"Si174": 0.23, "Si165": 0.17, "O206": 0.07, "O227": 0.06}}, {"eV": 0.97, "spin": "up", "filling": 1.0, "largest_shares": {"H250": 0.64, "O125": 0.18}}]}, "top": {"iao_charges": {"H250": 0.01, "Si174": 1.35, "Si165": 1.42}, "hirshfeld_spins": {"H250": 0.67}, "localised orbitals over the valence edge of β-Ga₂O₃": [{"eV": 0.1, "spin": "down", "filling": 1.0, "largest_shares": {"Si174": 0.15, "O125": 0.15, "Si165": 0.12, "O206": 0.05}}, {"eV": 1.59, "spin": "up", "filling": 1.0, "largest_shares": {"H250": 0.52, "O125": 0.21}}, {"eV": 5.98, "spin": "down", "filling": 0.0, "largest_shares": {"H250": 0.32, "Si174": 0.05}}]}, "end": {"iao_charges": {"H250": -0.18, "Si174": 1.4, "Si165": 1.58}, "hirshfeld_spins": {"Si174": 0.6}, "localised orbitals over the valence edge of β-Ga₂O₃": [{"eV": 2.11, "spin": "up", "filling": 1.0, "largest_shares": {"Si174": 0.46, "H250": 0.17, "O206": 0.09, "O222": 0.07}}, {"eV": 5.13, "spin": "down", "filling": 0.0, "largest_shares": {"Si174": 0.44, "H250": 0.15, "O206": 0.08}}]}}, "ends_in_HSE06": {"start": [{"atom": "H250", "bonds_angstrom": {}}, {"atom": "Si174", "bonds_angstrom": {"O222": 1.637, "O206": 1.649, "O220": 1.71}, "bond_angles_degrees": [94.5, 106.7, 107.7]}, {"atom": "Si165", "bonds_angstrom": {"O227": 1.645, "O235": 1.656, "O124": 1.673}, "bond_angles_degrees": [105.1, 107.2, 111.3]}], "end": [{"atom": "H250", "bonds_angstrom": {"Si165": 1.474}}, {"atom": "Si174", "bonds_angstrom": {"O222": 1.609, "O206": 1.636, "O220": 1.682}, "bond_angles_degrees": [96.4, 111.0, 112.4]}, {"atom": "Si165", "bonds_angstrom": {"H250": 1.474, "O235": 1.636, "O227": 1.638, "O124": 1.666}, "bond_angles_degrees": [105.0, 106.9, 108.2, 109.7, 112.3, 114.3]}]}, "near_atoms_in_HSE06_angstrom": {"start": {"H250": [-0.36, -1.12, 0.32], "O125": [-0.39, -0.23, -2.04], "O222": [-1.74, 1.01, 1.5], "Si165": [1.62, 2.07, 0.07], "O227": [2.32, 0.76, 0.78], "Si174": [-0.71, 2.28, 1.4], "O144": [2.35, -1.07, -1.45], "O124": [1.71, 1.85, -1.59], "O205": [1.81, -1.51, 2.08], "Si181": [2.96, -0.5, 1.55], "O137": [-0.94, 2.59, -1.99], "O145": [0.25, -3.03, -1.66], "Ga48": [-0.78, -1.95, -2.88], "Si156": [-2.89, 0.24, 2.36], "O220": [-1.87, 3.34, 0.73], "O196": [-1.51, -3.06, 2.01], "O206": [-0.4, 2.77, 2.94], "O235": [2.48, 3.45, 0.36], "Ga53": [0.61, 3.09, -3.0], "Ga59": [-2.04, 3.87, -1.26], "O142": [4.55, 1.3, -1.45], "Si182": [-3.51, 3.65, 1.12], "Ga46": [3.68, 2.32, -2.84], "O203": [-0.58, -5.16, 0.58], "O138": [1.23, 4.66, -2.2], "Si168": [-0.14, 4.05, 3.94], "Si152": [3.22, 4.73, -0.38], "O129": [3.79, 4.09, -1.84], "O184": [-1.13, -5.28, 3.18]}, "top, those over 0.1 Å from the start": {"H250": [0.0, 0.0, 0.0]}, "end, those over 0.1 Å from the start": {"H250": [0.65, 2.25, 0.3], "O125": [-0.26, -0.22, -2.06], "O222": [-2.3, 1.05, 1.75], "Si165": [2.05, 2.05, -0.13], "O227": [2.54, 0.7, 0.65], "Si174": [-1.18, 2.21, 1.81], "O144": [2.45, -1.07, -1.55], "O124": [2.05, 1.86, -1.79], "O205": [1.61, -1.43, 2.1], "Si181": [2.89, -0.57, 1.58], "O137": [-0.81, 2.6, -1.95], "Si156": [-3.23, 0.09, 2.64], "O220": [-2.02, 3.33, 0.88], "O206": [-0.95, 2.76, 3.34], "O235": [2.87, 3.41, 0.28], "Ga59": [-1.93, 3.87, -1.19], "O142": [4.65, 1.27, -1.54], "Si182": [-3.67, 3.72, 1.12], "O138": [1.35, 4.64, -2.21], "Si168": [-0.4, 4.13, 4.05], "Si152": [3.39, 4.76, -0.46], "O129": [3.97, 4.15, -1.93], "O184": [-1.27, -5.25, 3.14]}}, "in_a_second_code_eV": {"about": "r²SCAN single points on the same structures, over the start and uncorrected.", "VASP 6.6.1": {"top": 0.02, "end": -2.25}, "our DFT code": {"top": 0.02, "end": -2.25}}, "run_times": ["r²SCAN relaxation in our DFT code (249 atoms): 51 s on 16 vCPUs (AMD EPYC).", "r²SCAN single point with a search for lower states in our DFT code, 2 runs (248 to 249 atoms): 101 to 326 s each on 16 vCPUs (AMD EPYC, Intel Xeon Platinum 8488C).", "searches for saddles and their ends with a learned potential, and not DFT (249 atoms): 27 s on one shared H100.", "r²SCAN single point in our DFT code, 6 runs (249 atoms): 77 to 351 s each on 16 vCPUs (AMD EPYC, Intel Xeon).", "r²SCAN relaxation of a reaction's end in our DFT code, 13 runs (248 to 249 atoms): 78 to 1,214 s each on 16 vCPUs (AMD EPYC, AMD EPYC 9755, Intel Xeon, Intel Xeon 6975P-C).", "search of the reaction's routes with the learned potential PET-MAD (249 atoms): 810 s on 16 vCPUs (Intel Xeon).", "r²SCAN relaxation of a reaction's end in our DFT code (249 atoms): 13 s on one H100.", "r²SCAN elastic band in our DFT code, 2 runs (249 atoms): 81 to 96 s each on one H100.", "r²SCAN single point with a search for lower states in our DFT code, 3 runs (249 atoms): 13 to 14 s each on one H100.", "HSE06 relaxation in our DFT code (249 atoms): 293 s on 16 vCPUs (AMD EPYC).", "HSE06 single point with a search for lower states in our DFT code (249 atoms): 37 s on one H200.", "HSE06 relaxation of a reaction's end in our DFT code, 3 runs (248 to 249 atoms): 14 to 24 s each on one H100.", "HSE06 elastic band in our DFT code (249 atoms): 216 s on one H100.", "HSE06 single point with a search for lower states in our DFT code, 4 runs (248 to 249 atoms): 34 to 41 s each on one H100.", "HISS single point with a search for lower states in our DFT code, 5 runs (248 to 249 atoms): 50 to 61 s each on one H100.", "RPBE single point with a search for lower states in our DFT code, 3 runs (249 atoms): 12 s each on one H100.", "RPBE single point with a search for lower states in our DFT code, 2 runs (248 to 249 atoms): 152 to 153 s each on 16 vCPUs (Intel Xeon).", "r²SCAN+rVV10 single point with a search for lower states in our DFT code, 3 runs (249 atoms): 14 s each on one H100.", "r²SCAN+rVV10 single point with a search for lower states in our DFT code, 2 runs (248 to 249 atoms): 123 to 170 s each on 16 vCPUs (AMD EPYC, Intel Xeon).", "LC-ωPBE single point with a search for lower states in our DFT code, 5 runs (248 to 249 atoms): 70 to 102 s each on one H100.", "r²SCAN displacements of hydrogen in our DFT code, 3 runs (249 atoms): 473 to 1,355 s each on 16 vCPUs (Intel Xeon 6975P-C, Intel Xeon Platinum 8175M)."]}